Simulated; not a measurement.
{"formula": "Na3Sr3GaP4", "space_group": "P6_3mc", "property": "Bader charges", "method": {"name": "r²SCAN+rVV10, with Bader's analysis of the density", "program": "our DFT code", "known_error": "In our tests on over 100 crystals, our DFT code's and VASP's mean charges of an element differed by 0.01 e in the median, and by about 0.3 e at most, in perchlorates, where our DFT code's match a calculation with all the electrons."}, "notes": ["A Bader charge is not an oxidation state: in a salt it's usually smaller, and in an alloy it also counts how the atoms share the space.", "Our own script averages the atoms' charges, and gives any maximum of the density on a bond between two like atoms of a non-metal or metalloid to those atoms."], "caution": "The crystal's structure or ground state is in some doubt; see the notes after the results.", "values": {"mean_charges_e": {"Na": 0.81, "Sr": 1.4, "Ga": 0.66, "P": -1.82}, "mean_basin_volumes_Å3": {"Na": 11.2, "Sr": 19.8, "Ga": 14.5, "P": 42.3}}, "structure": {"cell": {"a": 9.335, "c": 7.356}, "sites": [["Na", "6c", 0.1342, 0.8658, 0], ["Sr", "6c", 0.4775, 0.5225, 0.3311], ["Ga", "2b", "1/3", "2/3", 0.7061], ["P", "2b", "1/3", "2/3", 0.0445], ["P", "6c", 0.1904, 0.8096, 0.6117]], "relaxed_in": "r²SCAN+rVV10", "starting_structure": "a measured one from the Crystallography Open Database"}, "ground_state": {"method": "r²SCAN+rVV10", "program": "our DFT code", "energy_above_hull_meV_per_atom": 0, "magnetic_order": "none"}, "notes_on_the_results": {"notes": ["The remaining notes are on the crystal's structure and ground state.", "At its size, the gap in r²SCAN+rVV10 is typically 20 to 40% too narrow, by our tests, and can be under half the real one."]}, "run_times": {"this_property": ["Our DFT code, r²SCAN+rVV10 single point with Bader charges (22 atoms, 80 k-points): 52 s on 4 vCPUs (AMD EPYC)."]}}